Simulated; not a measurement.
{"formula": "Li3Sc3HfSe8", "space_group": "R-3m", "property": "band gap", "method": {"name": "HSE06, without phonons or spin–orbit coupling, but for the values that name the coupling", "program": "dft", "known_error": "In our tests on 150 semiconductors to which it gave 1 to 4 eV, HSE06 missed the measured gap by 0.3 eV on average, and was up to about 1 eV too narrow in ionic ones."}, "notes": ["The change that spin–orbit coupling makes to the gap is from HSE06 made self-consistent with it.", "In our tests on 16 gaps under 4 eV, HSE06 with the coupling was 0.2 eV narrower than measured on average, and it can be 1 eV narrower in an ionic crystal."], "values": {"band_gap_eV": 1.77, "gap_type": "direct", "valence_top_at": "Γ", "conduction_bottom_at": "Γ", "least_direct_gap_eV": 1.77, "band_gap_with_spin_orbit_eV": 1.58, "least_direct_gap_with_spin_orbit_eV": 1.58}, "structure": {"cell": {"a": 7.69, "c": 19.313}, "sites": [["Li", "9d", 0.5, 0, 0.5], ["Sc", "9e", 0.5, 0, 0], ["Hf", "3a", 0, 0, 0], ["Se", "6c", 0, 0, 0.2531], ["Se", "18h", 0.165, 0.835, 0.0795]], "relaxed_in": "r²SCAN", "starting_structure": "a calculated one from the Alexandria database"}, "ground_state": {"method": "r²SCAN", "program": "dft", "energy_above_hull_meV_per_atom": 1, "band_gap_eV": 1.29, "band_gap_with_spin_orbit_eV": 1.13, "magnetic_order": "none"}, "run_times": {"this_property": ["HSE06 single point, 2 runs (15 atoms): 15 s (16 k-points) and 29 s (4×4×4 k-mesh) on 16 vCPUs (Intel Xeon).", "HSE06+SOC single point (15 atoms, 16 k-points): 86 s on 16 vCPUs (Intel Xeon).", "Together these used 35 vCPU-minutes."]}}